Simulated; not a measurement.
{"formula": "BaPt3Ag2", "space_group": "P6/mmm", "property": "orbital make-up of the electronic states", "method": {"name": "r²SCAN, with Löwdin's projections of the states", "program": "our DFT code", "known_error": "In our tests on 61 crystals, our DFT code and VASP agreed within 0.05 eV on a centre and 1 point on a share nine times in ten, but another choice of orbitals often changes a share by 10 to 60% of itself, and typically moves a centre by 0.1 eV, or by 0.3 for an early metal's d and 0.7 for a metal's p."}, "notes": ["Our DFT code projects the states on free atoms' orbitals, made orthogonal by Löwdin's method, and our own script averages over energy, so counts and shares are approximate.", "A shell's centre is the mean energy of the middle 80% of its filled states, over all its element's atoms, and its marks are the means around their 10% and 90% points. Its count includes its share of the bonds, so a formally empty shell has one too.", "Energies are from the Fermi level, and states are counted down to −12 eV, or −17 for Ba 5p. A shell may have gaps between its marks, so its centre is a mean and needn't be a level. Weight in a distant band can pull a mark far out, and the centre too.", "Densities of states are of both spins, and are converged to about 5%, except beside narrow peaks and in dips. Those at the Fermi level are averaged over about 0.1 eV, so beside a steep edge they take in its tail.", "The rest of the states lies in shells that aren't named, such as most elements' outer s, or in no orbital, as between the atoms. Most metals' empty p shells aren't projected on, so their neighbours' counts and shares take in part of that weight.", "The empty d shell of Ba is projected on for the shares, and not for the counts.", "The d shell of Ba is wide enough to take in part of the neighbours' states, so its weight at the Fermi level can be too high.", "These states are calculated without spin–orbit coupling, which would split Ba 5p and Pt 5d."], "values": {"filled_shells": {"Ba 5p": {"electrons_per_atom": 6.0, "centre_eV": -13.23, "lower_mark_eV": -13.3, "upper_mark_eV": -12.2}, "Pt 5d": {"electrons_per_atom": 9.2, "centre_eV": -2.52, "lower_mark_eV": -4.9, "upper_mark_eV": -0.9}, "Ag 4d": {"electrons_per_atom": 9.8, "centre_eV": -4.74, "lower_mark_eV": -5.7, "upper_mark_eV": -2.7}}, "states_at_the_fermi_level_per_eV_per_atom": 0.3, "mean_states_per_eV_per_atom_in_ranges_from_the_fermi_level": {"−1.5 to 0 eV": 0.94, "−0.3 to 0 eV": 0.3, "0 to 0.3 eV": 0.29, "0 to 1.5 eV": 0.31}, "shares_at_the_fermi_level_percent": {"Pt 5d": 58, "Ba 5d": 6, "Ag 4d": 4, "the rest": 32}, "states_at_the_fermi_level_per_eV_per_atom_of_its_element": {"Ba 5d": 0.1, "Pt 5d": 0.34, "Ag 4d": 0.039}}, "structure": {"cell": {"a": 5.575, "c": 4.503}, "sites": [["Ba", "1a", 0, 0, 0], ["Pt", "3g", 0.5, 0, 0.5], ["Ag", "2c", "1/3", "2/3", 0]], "relaxed_in": "r²SCAN", "starting_structure": "a calculated one from the Open Quantum Materials Database"}, "ground_state": {"method": "r²SCAN", "program": "our DFT code", "energy_above_hull_meV_per_atom": 10, "magnetic_order": "none"}, "notes_on_the_results": {"notes": ["Within 1.5 eV of the Fermi level the density of states, per eV and atom and averaged over about 0.1 eV, is highest (1.49) at −1.25 eV. Within 1.5 eV of the Fermi level it is lowest (0.28) at +0.35 eV."]}, "run_times": {"this_property": ["Our DFT code, r²SCAN single point with density of states, 2 runs (6 atoms, 8×8×8 k-mesh, 2,940-point k-mesh for the density of states): 33 to 34 s each on 4 vCPUs (AMD EPYC).", "Of these, the runs added for the analysis of the shells (methods run: r²SCAN) used 2.2 vCPU-minutes.", "Of these, the runs added for the analysis of the Fermi level (methods run: r²SCAN) used 2.3 vCPU-minutes.", "A calculation may also rest on runs that weren't added for it."]}}